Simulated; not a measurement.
{"formula": "BiMg2SbO6", "space_group": "R3", "property": "second-order optical susceptibility", "method": {"name": "r²SCAN perturbation theory to third order, for the electrons at low frequency with the ions held", "program": "The DFT code, with our own scripts for the figures over directions", "known_error": "In our tests on 17 crystals with gaps over 1.5 eV in r²SCAN, a main entry was typically 15% from the one measured with infrared light and at worst 3 times it, in NaNO₂, and small entries were far rougher."}, "notes": ["The response has local fields but no excitons, and keeps r²SCAN's own gap, which is about 3.1 eV on its k-mesh, though a mesh can miss the band edges.", "d is half of χ⁽²⁾, in Voigt's notation with x along a and z along c. Symmetry, and Kleinman's at low frequency, gives the entries that aren't listed, and all change sign in the inverted crystal.", "A powder's d is Kurtz and Perry's root mean square over orientations, which ignores phase matching. The largest d is a size, without its sign.", "Where a cation has a lone pair, as Pb, Bi and Sn can, r²SCAN can greatly overstate the polar distortion, as it did in PbTiO₃ and Sn₂P₂S₆.", "The tests that give the known error had no compound of Bi.", "The values leave out spin–orbit coupling.", "The remaining notes are on the crystal's structure and ground state.", "With spin–orbit coupling a gap in r²SCAN is usually too narrow, so it needn't be nearer the real one than the gap without."], "structure": {"cell": {"a": 5.369, "c": 14.557}, "sites": [["Bi", "3a", 0, 0, 0], ["Mg", "3a", 0, 0, 0.2142], ["Mg", "3a", 0, 0, 0.7261], ["Sb", "3a", 0, 0, 0.5196], ["O", "9b", 0.0004, 0.344, 0.7901], ["O", "9b", 0.0754, 0.7097, 0.2788]], "relaxed_in": "r²SCAN", "starting_structure": "a calculated one from the Alexandria database"}, "values": {"powder_d_pm_per_V": 2.33, "largest_d_with_pump_and_harmonic_polarised_alike_pm_per_V": 3.94, "light_polarised_for_that_d": "along c", "d_pm_per_V": {"d33": 3.94, "d22": -2.37, "d31": -0.87, "d11": 0.37}, "refractive_indices_for_light_polarised": {"across c": 2.106, "along c": 2.108}, "miller_ratio_pm_per_V": 0.057}, "ground_state": {"method": "r²SCAN", "program": "dft", "energy_above_hull_meV_per_atom": 48, "magnetic_order": "none"}, "notes_on_the_results": {"notes": ["Miller's ratio is the powder's d over the cube of the mean linear susceptibility. The run bounds its own numerical error at 0.01 pm/V in an entry of d.", "The remaining notes are on the crystal's structure and ground state.", "Without spin–orbit coupling, a wide gap in r²SCAN of an oxide of Bi is typically within about 10% of the measured edge of absorption."]}, "run_times": {"this_property": ["r²SCAN DFPT Raman tensors and χ⁽²⁾ with their ground state (10 atoms, 3×3×3 k-mesh, 4×4×4 k-mesh for the density and further k-points of its own for the field's response): 60 s on 16 vCPUs (Intel Xeon)."]}}